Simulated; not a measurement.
{"formula": "Li2TcBr6", "space_group": "R-3", "property": "relaxed structure and formation energy", "method": {"name": "r²SCAN+rVV10", "program": "dft", "known_error": "On layered crystals in our tests, it missed measured formation enthalpies by 0.08 eV per atom and volumes by 1.9% on average. Its competing phases and elements may have used any of our builds. Put on one zero, their energies agreed within 0.13 meV per atom in nine of ten, but about one magnetic run in fifty ended in another state."}, "notes": ["The hull is built from a list of measured and predicted phases of these elements, in the same method. Most of those were relaxed by a learned potential and then loosely by DFT, which in a few left the potential's cell as it was.", "In our tests the cohesive energies of 22 transition metals missed by 0.4 eV per atom on average, and a compound carries its elements' errors in proportion.", "The density takes Tc's mass number as 98.", "The formation energy is relative to bcc Li, hcp Tc and solid Br₂.", "Technetium has no stable isotope, so this crystal is radioactive.", "Its gap is called direct or indirect in the zone of the magnetic cell, which is twice as large as the crystal's primitive cell and folds its bands.", "Without a U, the gap in r²SCAN+rVV10 of a compound with moments on an open d shell can be several times too narrow.", "r²SCAN+rVV10 can choose the wrong magnetic order, or give one to a crystal that really has none."], "values": {"formation_energy_eV_per_atom": -1.119, "energy_above_hull_meV_per_atom": 0, "cohesive_energy_eV_per_atom": 3.21, "band_gap_eV": 1.83, "gap_is_direct": false, "least_direct_gap_eV": 1.86, "density_g_per_cm3": 4.33, "volume_Å3_per_atom": 25.19, "magnetic_order": "antiferromagnetic", "kind_of_order_is_decided_in_this_method": true, "net_moment_μB_per_formula_unit": 0.0, "dimensions_of_bonding": 2, "is_polar": false, "nearest_neighbours_Å": {"Tc–Br": 2.52, "Li–Br": 2.69}, "neighbours": {"Li": "6 Br at 2.69 Å [LiBr₆ octahedron, angles 84 to 94°]", "Tc": "6 Br at 2.52 Å [TcBr₆ octahedron]", "Br": "1 Tc at 2.52 Å and 2 Li at 2.69 Å"}, "shortest_distances_of_other_pairs_Å": {"Li–Tc": 3.78, "Li–Li": 3.78}, "lowest_mixture_of_other_formulas": [{"formula": "TcBr4", "space_group": "Pbca", "share_of_atoms": 0.556, "formation_energy_eV_per_atom": -0.566, "structure_is_from": "the Materials Project"}, {"formula": "LiBr", "space_group": "Fm-3m", "share_of_atoms": 0.444, "formation_energy_eV_per_atom": -1.736, "structure_is_from": "the Materials Project"}], "energy_above_that_mixture_meV_per_atom": -34}, "structure": {"cell": {"a": 6.546, "c": 18.326}, "sites": [["Li", "6c", 0, 0, 0.3319], ["Tc", "3a", 0, 0, 0], ["Br", "18f", 0.0038, 0.3155, 0.0801]], "relaxed_in": "r²SCAN+rVV10", "before_relaxation": {"source": "a calculated one, made by putting other elements into a structure from the Materials Project or the Crystallography Open Database and relaxing it with the learned potential PET-OMat", "space_group": "R-3", "cell": {"a": 6.662, "c": 21.163}, "sites": [["Li", "6c", 0, 0, 0.3335], ["Tc", "3a", 0, 0, 0], ["Br", "18f", 0.0003, 0.3101, 0.0695]]}}, "notes_on_the_results": {"notes": ["DFT reaches this structure both by itself and after a learned potential has taken the relaxation's first steps. No distortion of lower symmetry was looked for, except any that an order of spins or orbitals brings, so the crystal may be unstable against one.", "Through its 6 Br, Li shares edges with 3 Li and 3 Tc. Through its 6 Br, Tc shares edges with 6 Li.", "The strongest bonds, judged by their lengths, form layers, and the shortest contact between those is Br–Br at 3.81 Å.", "Another structure of this formula, one built by analogy with a form of K₂TcBr₆, in space group Fm-3m, lies 237 meV per atom above the crystal.", "The relaxed crystal is itself among the listed phases, one from our own calculations."]}, "run_times": {"relaxation_and_ground_state": ["r²SCAN+rVV10 single point, 8 runs: from 4 s (9 atoms, 3×3×3 k-mesh, light settings) to 10 s (9 atoms, 81 k-points, spin-polarised, light settings) on 4 vCPUs, summing to 63 s.", "r²SCAN+rVV10 single point, 7 runs (spin-polarised, light settings): from 5 s (9 atoms, 108 k-points) to 13 s (18 atoms, 64 k-points) on 16 vCPUs (AMD EPYC), summing to 53 s.", "r²SCAN+rVV10 relaxation, 6 runs (spin-polarised): from 6 s (9 atoms, 3×3×3 k-mesh, 2 steps) to 12 s (18 atoms, 100 k-points, 3 steps) on 16 vCPUs (AMD EPYC), summing to 50 s.", "r²SCAN+rVV10 single point with band energies, 3 runs (18 atoms, 100 k-points, spin-polarised): from 19 s (bands at 15 k-points) to 39 s (bands at 75 k-points) on 16 vCPUs, summing to 96 s.", "Together these used 57 vCPU-minutes."]}}